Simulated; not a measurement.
{"formula": "RhSbO4", "space_group": "I4_1md", "property": "infrared spectrum", "method": {"name": "r²SCAN, from the harmonic vibrations at Γ and the Born charges", "program": "dft", "known_error": "In our tests of r²SCAN on 200 measured infrared and Raman lines of 41 crystals, half of the frequencies were within 1.6% and nine in ten within 7%, soft ones worst, but no intensity was compared with a measurement."}, "notes": ["By symmetry, the optical modes are 6B1 + 2B2, seen in Raman spectra alone; 5A1 + 9E, seen in both Raman and infrared spectra; and 2A2, seen in neither.", "Only a few kinds of bond are examined in naming a mode's motion, so it may also stretch others.", "The lines are at their harmonic, transverse frequencies. Stability away from Γ wasn't calculated. Intensities are areas, averaged over directions and for a mole of the formula as it's written. A relative one has the largest as 100, and is null where symmetry forbids the line. Brackets give the direction of the field that is absorbed. Only the main shares of the kinetic energy are given.", "The values leave out spin–orbit coupling."], "caution": "Some of these results are doubtful; see the notes after them.", "structure": {"cell": {"a": 6.553, "c": 6.245}, "sites": [["Rh", "4a", 0, 0, 0], ["Sb", "4a", 0, 0, 0.4926], ["O", "8b", 0, 0.192, 0.7406], ["O", "8b", 0, 0.1924, 0.2511]], "relaxed_in": "r²SCAN", "starting_structure": "a calculated one from the Materials Project"}, "values": {"infrared_active_lines": 14, "strongest_line_cm-1": 663, "its_intensity_km_per_mol": 1603, "total_intensity_km_per_mol": 3604, "highest_polar_longitudinal_frequency_cm-1": 772, "lines": [{"frequency_cm-1": 46, "symmetry": "B2", "relative_intensity": null, "raman_active": true, "kinetic_energy": "O 100%"}, {"frequency_cm-1": 142, "symmetry": "E (⊥ c)", "relative_intensity": 7, "raman_active": true, "kinetic_energy": "O 41%, Sb 36%, Rh 23%"}, {"frequency_cm-1": 195, "symmetry": "B1", "relative_intensity": null, "raman_active": true, "kinetic_energy": "Sb 57%, Rh 35%"}, {"frequency_cm-1": 223, "symmetry": "E (⊥ c)", "relative_intensity": 6, "raman_active": true, "kinetic_energy": "Sb 56%, Rh 37%"}, {"frequency_cm-1": 224, "symmetry": "A2", "relative_intensity": null, "raman_active": false, "kinetic_energy": "O 100%"}, {"frequency_cm-1": 242, "symmetry": "B2", "relative_intensity": null, "raman_active": true, "kinetic_energy": "O 100%"}, {"frequency_cm-1": 260, "symmetry": "E (⊥ c)", "relative_intensity": 5, "raman_active": true, "kinetic_energy": "O 63%, Rh 31%"}, {"frequency_cm-1": 270, "symmetry": "E (⊥ c)", "relative_intensity": 2, "raman_active": true, "kinetic_energy": "O 69%, Sb 21%"}, {"frequency_cm-1": 310, "symmetry": "E (⊥ c)", "relative_intensity": 19, "raman_active": true, "kinetic_energy": "Rh 49%, Sb 30%, O 20%"}, {"frequency_cm-1": 336, "symmetry": "A2", "relative_intensity": null, "raman_active": false, "kinetic_energy": "O 100%"}, {"frequency_cm-1": 338, "symmetry": "A1 (∥ c)", "relative_intensity": 5, "raman_active": true, "kinetic_energy": "Sb 48%, Rh 46%"}, {"frequency_cm-1": 342, "symmetry": "B1", "relative_intensity": null, "raman_active": true, "kinetic_energy": "Rh 58%, Sb 38%"}, {"frequency_cm-1": 524, "symmetry": "A1 (∥ c)", "relative_intensity": 56, "raman_active": true, "kinetic_energy": "O 87%", "motion": "stretches Rh–O and Sb–O"}, {"frequency_cm-1": 541, "symmetry": "B1", "relative_intensity": null, "raman_active": true, "kinetic_energy": "O 93%", "motion": "stretches Rh–O"}, {"frequency_cm-1": 560, "symmetry": "E (⊥ c)", "relative_intensity": 3, "raman_active": true, "kinetic_energy": "O 97%", "motion": "stretches Rh–O and Sb–O"}, {"frequency_cm-1": 582, "symmetry": "E (⊥ c)", "relative_intensity": 8, "raman_active": true, "kinetic_energy": "O 96%", "motion": "stretches Sb–O and Rh–O"}, {"frequency_cm-1": 597, "symmetry": "E (⊥ c)", "relative_intensity": 0, "raman_active": true, "kinetic_energy": "O 95%", "motion": "stretches Rh–O and Sb–O"}, {"frequency_cm-1": 607, "symmetry": "B1", "relative_intensity": null, "raman_active": true, "kinetic_energy": "O 99%", "motion": "stretches Rh–O"}, {"frequency_cm-1": 613, "symmetry": "A1 (∥ c)", "relative_intensity": 13, "raman_active": true, "kinetic_energy": "O 89%", "motion": "stretches Rh–O"}, {"frequency_cm-1": 663, "symmetry": "E (⊥ c)", "relative_intensity": 100, "raman_active": true, "kinetic_energy": "O 89%", "motion": "stretches Sb–O and Rh–O"}, {"frequency_cm-1": 686, "symmetry": "A1 (∥ c)", "relative_intensity": 0, "raman_active": true, "kinetic_energy": "O 99%", "motion": "stretches Sb–O"}, {"frequency_cm-1": 764, "symmetry": "B1", "relative_intensity": null, "raman_active": true, "kinetic_energy": "O 100%", "motion": "stretches Sb–O"}, {"frequency_cm-1": 771, "symmetry": "A1 (∥ c)", "relative_intensity": 0, "raman_active": true, "kinetic_energy": "O 97%", "motion": "stretches Rh–O and Sb–O"}, {"frequency_cm-1": 774, "symmetry": "B1", "relative_intensity": null, "raman_active": true, "kinetic_energy": "O 97%", "motion": "stretches Sb–O and Rh–O"}]}, "ground_state": {"method": "r²SCAN", "program": "dft", "energy_above_hull_meV_per_atom": 0, "magnetic_order": "none"}, "notes_on_the_results": {"notes": ["The Born charges, as means over directions and each element's atoms, are 2.02 for Rh, 5.17 for Sb and −1.80 for O. A line's dipole needn't follow from the mean Born charges, since their principal values run from 1.26 to 2.72 for Rh, from 4.09 to 6.06 for Sb and from −2.96 to −0.85 for O.", "The stiffness against its softest strain is too small, or too uncertain, to tell whether the structure is mechanically stable.", "The remaining notes are on the crystal's structure and ground state.", "An estimate puts this formula's other structure higher. It rests on a stored DFT result in the DFT code's r²SCAN+D4, shifted by a fit to the scale of the DFT code's r²SCAN. Only the shift depends on a structure that a learned potential relaxed.", "In our tests on compounds of Rh, Ir, Pd, Pt or Au with oxygen or a halogen, so narrow a gap in r²SCAN was typically 45 to 65% narrower than HSE06's, which may itself be too wide."]}, "run_times": {"this_property": ["r²SCAN DFPT Γ-point phonons, permittivity and Born charges with their ground state (12 atoms, 192 k-points, further k-points of its own for the field's response): 43 s on 16 vCPUs (AMD EPYC)."]}}